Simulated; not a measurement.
{"formula": "Y3CrAl3Si2", "space_group": "P-62m", "property": "magnetic ground state among collinear orders", "method": {"name": "r²SCAN", "program": "dft", "known_error": "On metals of V to Ni other than oxides and halides in our tests, it told rightly whether a magnet has a net moment or is an antiferromagnet in 82 of 96, made strong magnets' net moments 14% too large on average, and gave moments to 13 of 22 that have no magnetic order. Its competing phases and elements may have used any of our builds. Put on one zero, their energies agreed within 0.13 meV per atom in nine of ten, but about one magnetic run in fifty ended in another state."}, "notes": ["The moments are spins alone, and a site's is that within a sphere whose radius is about 0.4 of its atom's shortest bond.", "r²SCAN puts the magnetic metals Cr, Fe and Co too low in energy beside many of their compounds, so one that has been made can seem unstable, most of all where that element is among its competing phases.", "Plain r²SCAN's moments in the antiferromagnetic metals that we tested were about right where the measured ones are large, but 1 to 2 μB too high where those are about 2 μB or less. Plain r²SCAN also gives moments, small or large, to many metals that have no magnetic order."], "caution": "Some of these results are doubtful; see the notes after them.", "values": {"magnetic_order": "antiferromagnetic", "kind_of_order_is_decided_in_this_method": false, "net_moment_μB_per_formula_unit": 0.0, "site_moments_μB": {"Y": [0.06, -0.06, 0.0], "Cr": [3.06, -3.06], "Al": [0.05, -0.05]}, "list_of_orders": [{"order": "the ground state's order (spins opposed in none of the Cr–Cr pairs at 4.26 Å and 2/3 at 6.91 Å)", "energy_meV_per_magnetic_atom": -3.4}, {"order": "spins opposed in none of the Cr–Cr pairs at 4.26 Å and 1/3 at 6.91 Å", "energy_meV_per_magnetic_atom": -0.4}, {"order": "parallel spins", "energy_meV_per_magnetic_atom": 0}, {"order": "spins opposed in half of the Cr–Cr pairs at 4.26 Å and none at 6.91 Å", "energy_meV_per_magnetic_atom": 19.2}, {"order": "spins opposed in all of the Cr–Cr pairs at 4.26 Å and none at 6.91 Å", "energy_meV_per_magnetic_atom": 40}]}, "structure": {"cell": {"a": 6.905, "c": 4.273}, "sites": [["Y", "3f", 0.4174, 0, 0], ["Cr", "1a", 0, 0, 0], ["Al", "3g", 0.759, 0, 0.5], ["Si", "2d", "1/3", "2/3", 0.5]], "relaxed_in": "r²SCAN", "starting_structure": "a calculated one from the Alexandria database"}, "ground_state": {"method": "r²SCAN", "program": "dft", "energy_above_hull_meV_per_atom": 14}, "notes_on_the_results": {"notes": ["By their coarse meshes of k-points, the list's energies can be several meV off.", "The magnetic order is undecided, since the lowest states are too close to rank with confidence. One of them has a net moment of 2.9 μB per formula unit, and the values are for another. Spins are parallel out to 4.27 Å, and opposed in 2/3 of the Cr–Cr pairs at 6.90 Å and in 2/3 at 8.12 Å. The spins form alternating (100) layers, 6.0 Å apart.", "This is the lowest state found from six collinear starts. The list's distances and energies, per Cr, are from rougher runs with fewer k-points, on the structure relaxed from parallel spins. With the two compared states relaxed and with the full k-points, this state lies 1.0 meV per Cr below parallel spins. The list leaves out further states, from +68 up."]}}